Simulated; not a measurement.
{"formula": "Ag3ThBr2Cl6", "space_group": "C2/m", "property": "relaxed structure and formation energy", "method": {"name": "r²SCAN+rVV10", "program": "our DFT code", "known_error": "On compounds with a large volume per atom in our tests, it missed measured formation enthalpies by 0.06 eV per atom and volumes by 1.7% on average. Its competing phases and elements may have used any of our builds. Put on one zero, their energies agreed within 0.13 meV per atom in nine of ten, but about one magnetic run in fifty ended in another state."}, "notes": ["A learned potential took the relaxation's first steps, and DFT finished it. No distortion of lower symmetry was looked for, except any that an order of spins or orbitals brings, so the crystal may be unstable against one.", "The values with spin–orbit coupling rest on a further run, with no atom moved. All the others leave it out. In our tests on ThN and ThTe, the coupling raised the formation energy by 0.01 eV per atom in our DFT code, but by 0.06 and 0.03 in VASP.", "The hull is built from a list of measured and predicted phases of these elements, in the same method. Most of those were relaxed by a learned potential and then loosely by DFT, which in a few left the potential's cell as it was.", "In our tests the cohesive energies of 22 transition metals missed by 0.4 eV per atom on average, and a compound carries its elements' errors in proportion.", "In our tests the cohesive energies of Th to Cm missed by up to 1 eV per atom.", "The states at the Fermi level are averaged over about 0.1 eV.", "A label such as Ag1 counts that element's sites, in the structure's order.", "The formation energy is relative to fcc Ag, fcc Th, solid Br₂ and Cl₂ molecules.", "Our list of phases has no other structure of this formula, so none was compared.", "Thorium has no stable isotope, so this crystal is radioactive."], "caution": "Some of these results are doubtful; see the notes after them.", "values": {"formation_energy_eV_per_atom": -1.322, "energy_above_hull_meV_per_atom": 66, "cohesive_energy_eV_per_atom": 3.55, "band_gap_eV": 0.0, "states_at_fermi_level_per_eV_per_atom": 0.55, "unenhanced_sommerfeld_coefficient_mJ_per_K2_per_mol_of_atoms": 1.29, "density_g_per_cm3": 4.86, "volume_Å3_per_atom": 26.45, "magnetic_order": "none", "kind_of_order_is_decided_in_this_method": false, "list_of_orders": [{"order": "parallel spins", "energy_meV_per_magnetic_atom": -1.1}, {"order": "no moments", "energy_meV_per_magnetic_atom": 0}], "formation_energy_with_spin_orbit_eV_per_atom": -1.321, "band_gap_with_spin_orbit_eV": 0.0, "states_at_fermi_level_with_spin_orbit_per_eV_per_atom": 0.55, "dimensions_of_bonding": 3, "is_polar": false, "nearest_neighbours_Å": {"Ag–Br": 2.64, "Th–Cl": 2.69}, "neighbours": {"Ag1": "2 Br at 2.64 Å and 4 Cl at 2.76 Å [AgBr₂Cl₄ octahedron, angles 86 to 94°]", "Ag2": "2 Br at 2.67 Å and 4 Cl (2 at 2.75 and 2 at 2.78 Å) [AgBr₂Cl₄ octahedron]", "Th": "6 Cl (2 at 2.69 and 4 at 2.71 Å) [ThCl₆ octahedron]", "Br": "3 Ag (1 at 2.64 and 2 at 2.67 Å)", "Cl1": "1 Th at 2.69 Å and 2 Ag at 2.78 Å", "Cl2": "1 Th at 2.71 Å and 2 Ag at 2.75 and 2.76 Å"}, "shortest_distances_of_other_pairs_Å": {"Ag–Th": 3.87, "Ag–Ag": 3.88}, "lowest_mixture_of_other_formulas": [{"formula": "Ag3Br2Cl2", "space_group": "P-1", "share_of_atoms": 0.583, "formation_energy_eV_per_atom": -0.531, "structure_is_from": "OQMD"}, {"formula": "ThCl4", "space_group": "I4_1/a", "share_of_atoms": 0.417, "formation_energy_eV_per_atom": -2.589, "structure_is_from": "the Materials Project"}], "energy_above_that_mixture_meV_per_atom": 66}, "structure": {"cell": {"a": 13.405, "b": 7.758, "c": 6.116, "beta": 93.64}, "sites": [["Ag", "2a", 0, 0, 0], ["Ag", "4f", 0.25, 0.25, 0.5], ["Th", "2d", 0, 0.5, 0.5], ["Br", "4i", 0.1685, 0, 0.2477], ["Cl", "4i", 0.3465, 0, 0.7618], ["Cl", "8j", 0.0873, 0.2484, 0.752]], "relaxed_in": "r²SCAN+rVV10", "before_relaxation": {"source": "a calculated one from the Alexandria database", "space_group": "C2/m", "cell": {"a": 13.939, "b": 7.912, "c": 6.328, "beta": 96.43}, "sites": [["Ag", "2a", 0, 0, 0], ["Ag", "4f", 0.25, 0.25, 0.5], ["Th", "2d", 0, 0.5, 0.5], ["Br", "4i", 0.1677, 0, 0.2552], ["Cl", "4i", 0.347, 0, 0.7344], ["Cl", "8j", 0.0838, 0.2551, 0.7528]]}}, "notes_on_the_results": {"notes": ["Through its 2 Br and 4 Cl, Ag1 shares corners with 8 Ag (Ag–Br/Cl–Ag 129 to 134°) and 4 Th. Through its 2 Br and 4 Cl, Ag2 shares edges with 2 Ag and 2 Th, and corners with 4 Ag (Ag–Br/Cl–Ag 129 to 134°). Through its 6 Cl, Th shares edges with 4 Ag, and corners with 4 Ag.", "The magnetic order is undecided, since the lowest states are too close to rank with confidence. One of them has a net moment of 0.5 μB per formula unit, and the values are for another.", "This is the lowest state found from seven collinear starts. The list's distances and energies, per Ag, are from rougher runs with fewer k-points, on the structure relaxed from parallel spins. The differences below zero are too small for those runs to tell, and the lowest had no final run.", "Its Fermi level lies about 0.3 eV below a gap of about 2.8 eV, with 1 hole between them for every 12 atoms.", "By the formula's charges, there are holes on its Ag or its anions, which r²SCAN+rVV10 may spread too far. So the real crystal may have moments or a gap, as most other salts with such holes do in our calculations."]}, "run_times": {"relaxation_and_ground_state": ["The learned potential PET-MAD, first guess at the structure, which DFT may not use (12 atoms): 11 s on 4 vCPUs (AMD EPYC).", "Our DFT code, r²SCAN+rVV10 single point, 3 runs (12 atoms): from 17 s (64 k-points, light settings) to 25 s (30 k-points, spin-polarised) on 4 vCPUs (Intel Xeon), summing to 64 s.", "Our DFT code, r²SCAN+rVV10 single point, 8 runs: from 7 s (12 atoms, 72 k-points, spin-polarised, light settings) to 46 s (24 atoms, 32 k-points, spin-polarised, light settings) on 16 vCPUs (Intel Xeon), summing to 2.8 min.", "Our DFT code, r²SCAN+rVV10 relaxation, 2 runs (12 atoms, 120 k-points, spin-polarised, 9 steps): 64 to 76 s each on 16 vCPUs.", "Our DFT code, r²SCAN+rVV10 single point with band energies (12 atoms, 150 k-points, bands at 205 k-points): 26 s on 16 vCPUs (Intel Xeon).", "Our DFT code, r²SCAN+rVV10 single point with density of states (12 atoms, 64 k-points, 512-point k-mesh for the density of states): 22 s on 16 vCPUs (Intel Xeon).", "Our DFT code, r²SCAN+rVV10+SOC single point with density of states (12 atoms, 64 k-points, 512-point k-mesh for the density of states): 57 s on 16 vCPUs (Intel Xeon).", "Together these used 1.9 vCPU-hours."]}}